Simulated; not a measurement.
{"formula": "PtGaS", "space_group": "P2_1", "property": "relaxed structure and formation energy", "method": {"name": "r²SCAN", "program": "our DFT code", "known_error": "On compounds other than oxides and halides in our tests, it missed measured formation enthalpies by 0.06 eV per atom and volumes by 1.6% on average. Its competing phases and elements may have used any of our builds. Put on one zero, their energies agreed within 0.13 meV per atom in nine of ten, but about one magnetic run in fifty ended in another state."}, "notes": ["A learned potential took the relaxation's first steps, and DFT finished it. No distortion of lower symmetry was looked for, except any that an order of spins or orbitals brings, so the crystal may be unstable against one.", "The values with spin–orbit coupling rest on a further run, with no atom moved. All the others leave it out. In our tests on six compounds, our DFT code and VASP differed by 0.01 eV per atom on average in the coupling's effect on the formation energy.", "The hull is built from a list of measured and predicted phases of these elements, in the same method. Most of those were relaxed by a learned potential and then loosely by DFT, which in a few left the potential's cell as it was.", "In our tests the cohesive energies of 22 transition metals missed by 0.4 eV per atom on average, and a compound carries its elements' errors in proportion.", "A label such as Pt1 counts that element's sites, in the structure's order.", "The formation energy is relative to fcc Pt, α-Ga and orthorhombic S₈.", "Our list of phases has no other structure of this formula, so none was compared."], "caution": "Some of these results are doubtful; see the notes after them.", "structure": {"cell": {"a": 6.08, "b": 6.08, "c": 6.179, "beta": 114.59}, "sites": [["Pt", "2a", 0.2123, 0, 0.4579], ["Pt", "2a", 0.2398, 0.4982, 0.9487], ["Ga", "2a", 0.1624, 0.8677, 0.0589], ["Ga", "2a", 0.348, 0.3672, 0.3781], ["S", "2a", 0.1695, 0.6151, 0.5545], ["S", "2a", 0.3518, 0.107, 0.8664]], "relaxed_in": "r²SCAN", "before_relaxation": {"source": "a calculated one from the Alexandria database", "space_group": "P2_1", "cell": {"a": 6.119, "b": 6.124, "c": 6.229, "beta": 114.49}, "sites": [["Pt", "2a", 0.2104, 0, 0.4582], ["Pt", "2a", 0.2431, 0.4977, 0.9464], ["Ga", "2a", 0.1603, 0.8669, 0.0582], ["Ga", "2a", 0.3491, 0.3656, 0.3756], ["S", "2a", 0.1708, 0.6164, 0.5536], ["S", "2a", 0.3499, 0.1102, 0.8653]]}}, "values": {"formation_energy_eV_per_atom": -0.583, "energy_above_hull_meV_per_atom": 117, "cohesive_energy_eV_per_atom": 4.41, "band_gap_eV": 0.36, "gap_is_direct": false, "least_direct_gap_eV": 0.41, "density_g_per_cm3": 9.49, "volume_Å3_per_atom": 17.31, "magnetic_order": "none", "formation_energy_with_spin_orbit_eV_per_atom": -0.57, "band_gap_with_spin_orbit_eV": 0.34, "least_direct_gap_with_spin_orbit_eV": 0.37, "dimensions_of_bonding": 3, "is_polar": true, "nearest_neighbours_Å": {"Pt–S": 2.36, "Ga–S": 2.37}, "neighbours": {"Pt1": "3 S (2 at 2.39 and 1 at 2.46 Å), 3 Ga (1 at 2.49, 1 at 2.50 and 1 at 2.56 Å) and 1 Pt at 2.85 Å", "Pt2": "3 S (1 at 2.36, 1 at 2.40 and 1 at 2.58 Å), 3 Ga (1 at 2.45, 1 at 2.55 and 1 at 2.58 Å) and 1 Pt at 2.85 Å", "Ga1": "1 S at 2.45 Å, 3 Pt (1 at 2.45, 1 at 2.49 and 1 at 2.55 Å) and 1 Ga at 3.15 Å", "Ga2": "1 S at 2.37 Å, 3 Pt (1 at 2.50, 1 at 2.56 and 1 at 2.58 Å) and 1 Ga at 3.15 Å [2 more S at 3.17 to 3.18 Å]", "S1": "1 Ga at 2.37 Å and 3 Pt (1 at 2.39, 1 at 2.40 and 1 at 2.46 Å)", "S2": "3 Pt (1 at 2.36, 1 at 2.39 and 1 at 2.58 Å) and 1 Ga at 2.45 Å [SPt₃Ga tetrahedron, angles 102 to 118°]"}, "lowest_mixture_of_other_formulas": [{"formula": "PtGa", "space_group": "P6_3/mmc", "share_of_atoms": 0.4, "formation_energy_eV_per_atom": -0.708, "structure_is_from": "Alexandria"}, {"formula": "Ga2S3", "space_group": "Cc", "share_of_atoms": 0.333, "formation_energy_eV_per_atom": -0.813, "structure_is_from": "the Materials Project"}, {"formula": "PtS", "space_group": "P4_2/mmc", "share_of_atoms": 0.267, "formation_energy_eV_per_atom": -0.546, "structure_is_from": "the Materials Project"}], "energy_above_that_mixture_meV_per_atom": 117}, "notes_on_the_results": {"notes": ["With a gap as narrow as this crystal's, r²SCAN can put the wrong valley lowest, as it does in Ge.", "Through its 3 S, each Pt shares corners with 6 Pt (Pt–S–Pt 73 to 122°). That count leaves out Ga.", "No moments survive from a start with parallel spins.", "The band gap is indirect, from a point near k = (0.61, 0, −0.3) to a point near k = (0, 0.33, 0.5). The least direct gap lies at a point near k = (0.39, 0.01, 0.27). Here k is in the reciprocal axes of the conventional cell.", "Spin–orbit coupling changes the gap by at most a third, and on average narrows the direct gaps by under a third of the least one, so the bands are taken not to be inverted by it.", "In r²SCAN, a gap as narrow as this crystal's is often half the real one, or less."]}, "run_times": {"relaxation_and_ground_state": ["The learned potential PET-MAD, first guess at the structure, which DFT may not use (12 atoms): 11 s on 4 vCPUs (AMD EPYC).", "Our DFT code, r²SCAN single point, 4 runs (12 atoms): from 18 s (60 k-points) to 38 s (180 k-points) on 4 vCPUs (Intel Xeon), summing to 1.9 min.", "Our DFT code, r²SCAN relaxation (12 atoms, 180 k-points, 7 steps): 34 s on 16 vCPUs (Intel Xeon).", "Our DFT code, r²SCAN single point with band energies, 2 runs (12 atoms, 5×5×5 k-mesh): 7 s (bands at 55 k-points) and 38 s (bands at 193 k-points) on 16 vCPUs.", "Our DFT code, r²SCAN single point with band energies (12 atoms, 5×5×5 k-mesh, bands at 39 k-points): 21 s on 4 vCPUs (Intel Xeon).", "Our DFT code, r²SCAN+SOC single point with band energies, 2 runs (12 atoms, 60 k-points): 13 s (with a search for the band edges over many further k-points) and 23 s (bands at 17 k-points) on 16 vCPUs.", "Together these used 40 vCPU-minutes."]}}